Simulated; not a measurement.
{"formula": "Hf2Ni2Sn", "space_group": "P4/mbm", "property": "Bader charges", "method": {"name": "r²SCAN, with Bader's analysis of the density", "program": "our DFT code", "known_error": "In our tests on over 100 crystals, our DFT code's and VASP's mean charges of an element differed by 0.01 e in the median, and by about 0.3 e at most, in perchlorates, where our DFT code's match a calculation with all the electrons."}, "notes": ["A Bader charge is not an oxidation state: in a salt it's usually smaller, and in an alloy it also counts how the atoms share the space.", "Our own script averages the atoms' charges, and gives any maximum of the density on a bond between two like atoms of a non-metal or metalloid to those atoms.", "Electrons between the atoms, as in an electride, count as an atom's unless the density has a maximum there.", "The values leave out spin–orbit coupling.", "The remaining notes are on the crystal's structure and ground state.", "A real form can lie above another if it is made at high pressure or temperature. DFT can also misrank two forms, as r²SCAN puts rutile above anatase, and hcp Co above bcc."], "structure": {"cell": {"a": 7.024, "c": 3.378}, "sites": [["Hf", "4g", 0.1658, 0.6658, 0], ["Ni", "4h", 0.374, 0.874, 0.5], ["Sn", "2b", 0, 0, 0.5]], "relaxed_in": "r²SCAN", "starting_structure": "a calculated one from the Materials Project"}, "values": {"mean_charges_e": {"Hf": 1.55, "Ni": -1.26, "Sn": -0.57}, "mean_basin_volumes_Å3": {"Hf": 13.9, "Ni": 16.4, "Sn": 22.8}}, "ground_state": {"method": "r²SCAN", "program": "our DFT code", "energy_above_hull_meV_per_atom": 41, "magnetic_order": "none"}, "notes_on_the_results": {"notes": ["The remaining notes are on the crystal's structure and ground state.", "Another structure of this formula, one from the Materials Project in space group P4_2/mnm, lies 11 meV per atom below the crystal."]}, "run_times": {"this_property": ["Our DFT code, r²SCAN single point with Bader charges (10 atoms, 500 k-points): 39 s on 4 vCPUs (AMD EPYC)."]}}